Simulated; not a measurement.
{"formula": "CaGa2SnO6", "space_group": "R-3", "property": "Mössbauer parameters", "of": {"nucleus": "119Sn"}, "method": {"name": "r²SCAN", "program": "dft", "known_error": "In our tests its isomer shifts missed 27 measured ones by 0.12 mm/s on average, and its splittings were typically a quarter off, and too large for tin(II)."}, "notes": ["The parameters are for atoms at rest. Velocities are for the γ ray of 23.87 keV. The splitting has the sign of eQVzz, for the excited level's tabulated quadrupole moment Q of −132 mb (Stone, IAEA, INDC(NDS)-0833, 2021).", "The isomer shift is against CaSnO₃ or SnO₂, from the density at the nucleus by a straight line that is fitted to the measured shifts of 27 sites. How well it ranks similar crystals hasn't been tested.", "Spin–orbit coupling is left out, which can move the gradients at and beside Sn. In our tests it moved some heavy elements' by next to nothing, and Bi's in Bi₂Se₃ by over half.", "The remaining notes are on the crystal's structure and ground state.", "The gap in r²SCAN is typically 20 to 30% too narrow, by our tests."], "structure": {"cell": {"a": 5.201, "c": 16.561}, "sites": [["Ca", "3a", 0, 0, 0], ["Ga", "6c", 0, 0, 0.1823], ["Sn", "3b", 0, 0, 0.5], ["O", "18f", 0.0028, 0.3192, 0.8967]], "relaxed_in": "r²SCAN", "starting_structure": "a calculated one from the Open Quantum Materials Database"}, "values": {"sites": {"Sn": {"isomer_shift_mm_per_s": 0.21, "quadrupole_splitting_mm_per_s": -0.6, "Vzz_1e21_V_per_m2": 7.19, "asymmetry": 0, "Vzz_axis": "along c"}}}, "ground_state": {"method": "r²SCAN", "program": "dft", "energy_above_hull_meV_per_atom": 53, "magnetic_order": "none"}, "notes_on_the_results": {"notes": ["By Löwdin's projections, Sn's valence shell holds 0.80 s and 1.44 p electrons, of which the p orbital along the axis of Vzz holds 0.47 electrons, and the two across it 0.48 each on average. These counts move charge from anions to cations, so they compare only between sites with like neighbours, and to about 0.03 electron. In our tests an imbalance of under 0.2 electron followed the gradient poorly. In a few test crystals an s electron was worth about +3.6 mm/s of shift, and a p electron −0.4."]}, "run_times": {"this_property": ["r²SCAN single point with electric field gradients (10 atoms, 320 k-points): 7 s on 4 vCPUs (AMD EPYC).", "r²SCAN single point (10 atoms, 320 k-points): 10 s on 4 vCPUs (AMD EPYC).", "Together these used 68 vCPU-seconds."]}}